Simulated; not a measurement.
{"formula": "Ba2Mn3Sb2O2", "space_group": "I4/mmm", "property": "vacancy", "of": {"defect": "Mn vacancy", "site": ["Mn", "2a", 0, 0, 0], "charge": 0}, "method": {"name": "r²SCAN supercell, relaxed in a fixed cell", "program": "dft", "known_error": "In 25 pure metals the vacancy's energy was 0.3 eV from the measured one on average and up to 1.1 eV off; no alloy or metallic compound was checked, and of magnetic compounds only two oxides, whose O vacancies were 0.3 and 0.9 eV too high."}, "notes": ["It is in an antiferromagnetic supercell of 90 atoms that repeats every 9.7 Å.", "An element's sites are numbered in the order in which the structure lists them.", "The values leave out spin–orbit coupling.", "The remaining notes are on the crystal's structure and ground state.", "r²SCAN can give a metal moments that are too large, or that the real one lacks, and can choose the wrong order.", "r²SCAN's large moments on Mn made several metals' volumes over 5% too large in our tests."], "caution": "The crystal's structure or ground state is in some doubt; see the notes after the results.", "values": {"formation_energy_with_its_atom_put_in_its_element_eV": -0.18, "the_same_with_no_atom_moved_eV": 2.6, "element_as": "antiferromagnetic δ-Mn (space group Im-3m, lower in r²SCAN than its usual form)", "change_of_net_moment_muB": 6.0}, "structure": {"cell": {"a": 4.337, "c": 20.983}, "sites": [["Ba", "4e", 0, 0, 0.4176], ["Mn", "2a", 0, 0, 0], ["Mn", "4d", 0, 0.5, 0.25], ["Sb", "4e", 0, 0, 0.1706], ["O", "4c", 0, 0.5, 0]], "relaxed_in": "r²SCAN", "starting_structure": "a calculated one from the Materials Project"}, "ground_state": {"method": "r²SCAN", "program": "dft", "energy_above_hull_meV_per_atom": 9, "magnetic_order": "antiferromagnetic"}, "notes_on_the_results": {"notes": ["Of the sites that DFT relaxed, the cheapest is Mn1. Since its energy is below zero, the perfect crystal would give up some Mn to the element.", "Relaxing moves the nearest atoms: 4 O by 0.35 Å outwards.", "A learned potential (PET-OMat) gave DFT its first guesses, and found no other low minimum by pushing the atoms around this vacancy. From the undistorted crystal, DFT reached the same energy. Also relaxed: Mn2, 0.82 eV higher (its largest move is O's 0.27 Å). That comparison is only on the relaxation's coarser k-points.", "The remaining notes are on the crystal's structure and ground state.", "In its magnetic order, a distortion shifts atoms by up to 0.01 Å, which is averaged out in the structure that is given.", "The ground state's bands, in r²SCAN, touch or overlap only slightly, and that functional can close a real gap."]}, "run_times": {"this_property": ["The learned potential PET-OMat, relaxations of a supercell with a vacancy (89 atoms, 2 defect positions): 62 s on 16 vCPUs (Intel Xeon).", "r²SCAN relaxation in a fixed cell, 4 runs (9 k-points, spin-polarised): from 1.9 min (90 atoms, 5 steps) to 10 min (89 atoms, 16 steps) on 16 vCPUs (AMD EPYC), summing to 17 min.", "r²SCAN single point, 5 runs (spin-polarised): from 21 s (18 atoms, 45 k-points) to 9.8 min (89 atoms, 90 k-points) on 16 vCPUs, summing to 15 min.", "Together these used 8.8 vCPU-hours.", "Its runs, timed or not, include those on the perfect crystal, but not any shared ones behind its element's energy."]}}